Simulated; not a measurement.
{"formula": "NaLiB2N2H10", "space_group": "P-1", "property": "electric field gradients and quadrupole couplings", "method": {"name": "r²SCAN", "program": "dft", "known_error": "In our tests on 74 crystals, 83 quadrupole couplings of various elements lay typically 10% from the measured ones, and within 25% four times in five, though small ones can be far off."}, "notes": ["The gradients are for atoms at rest. Vzz is the tensor's principal value of largest size. A coupling is the size of eQVzz/h, for the isotope's tabulated quadrupole moment Q (Stone, IAEA, INDC(NDS)-0833, 2021). A site's number counts its element's sites in the structure's order.", "Our tests had no ²H, and no ¹⁴N in a molecule. Where water or a CH₃, NH₃ or NH₄ group turns, a measured coupling is an average, and can be far smaller.", "The remaining notes are on the crystal's structure and ground state.", "The gap in r²SCAN is typically 20 to 30% too narrow, by our tests."], "caution": "Some of these results are doubtful; see the notes after them.", "values": {"sites": {"Na": {"Vzz_1e21_V_per_m2": -0.46, "asymmetry": 0.88, "isotope": "23Na", "quadrupole_coupling_size_MHz": 1.15, "highest_NQR_line_MHz": 0.645}, "Li": {"Vzz_1e21_V_per_m2": -0.186, "asymmetry": 0.18, "isotope": "7Li", "quadrupole_coupling_size_MHz": 0.18, "highest_NQR_line_MHz": 0.09}, "B1": {"Vzz_1e21_V_per_m2": 0.33, "asymmetry": 0.54, "Vzz_axis": "towards a neighbouring N", "isotope": "11B", "quadrupole_coupling_size_MHz": 0.325, "highest_NQR_line_MHz": 0.17}, "B2": {"Vzz_1e21_V_per_m2": 0.5, "asymmetry": 0.41, "Vzz_axis": "towards a neighbouring N", "isotope": "11B", "quadrupole_coupling_size_MHz": 0.488, "highest_NQR_line_MHz": 0.251}, "N1": {"Vzz_1e21_V_per_m2": -7.65, "asymmetry": 0.4, "isotope": "14N", "quadrupole_coupling_size_MHz": 3.78, "highest_NQR_line_MHz": 3.21}, "N2": {"Vzz_1e21_V_per_m2": -7.09, "asymmetry": 0.43, "isotope": "14N", "quadrupole_coupling_size_MHz": 3.5, "highest_NQR_line_MHz": 3.01}, "H1": {"Vzz_1e21_V_per_m2": 1.64, "asymmetry": 0.04, "isotope": "2H", "quadrupole_coupling_size_MHz": 0.113, "highest_NQR_line_MHz": 0.086}, "H2": {"Vzz_1e21_V_per_m2": 3.79, "asymmetry": 0.11, "isotope": "2H", "quadrupole_coupling_size_MHz": 0.262, "highest_NQR_line_MHz": 0.204}, "H3": {"Vzz_1e21_V_per_m2": 1.7, "asymmetry": 0.03, "isotope": "2H", "quadrupole_coupling_size_MHz": 0.118, "highest_NQR_line_MHz": 0.089}, "H4": {"Vzz_1e21_V_per_m2": 1.71, "asymmetry": 0.05, "isotope": "2H", "quadrupole_coupling_size_MHz": 0.119, "highest_NQR_line_MHz": 0.09}, "H5": {"Vzz_1e21_V_per_m2": 3.74, "asymmetry": 0.12, "isotope": "2H", "quadrupole_coupling_size_MHz": 0.258, "highest_NQR_line_MHz": 0.201}, "H6": {"Vzz_1e21_V_per_m2": 3.66, "asymmetry": 0.1, "isotope": "2H", "quadrupole_coupling_size_MHz": 0.253, "highest_NQR_line_MHz": 0.196}, "H7": {"Vzz_1e21_V_per_m2": 1.58, "asymmetry": 0.05, "isotope": "2H", "quadrupole_coupling_size_MHz": 0.109, "highest_NQR_line_MHz": 0.083}, "H8": {"Vzz_1e21_V_per_m2": 1.64, "asymmetry": 0.1, "isotope": "2H", "quadrupole_coupling_size_MHz": 0.114, "highest_NQR_line_MHz": 0.088}, "H9": {"Vzz_1e21_V_per_m2": 1.72, "asymmetry": 0.11, "isotope": "2H", "quadrupole_coupling_size_MHz": 0.119, "highest_NQR_line_MHz": 0.092}, "H10": {"Vzz_1e21_V_per_m2": 3.73, "asymmetry": 0.09, "isotope": "2H", "quadrupole_coupling_size_MHz": 0.258, "highest_NQR_line_MHz": 0.199}}}, "structure": {"cell": {"a": 5.056, "b": 7.147, "c": 8.777, "alpha": 102.55, "beta": 101.36, "gamma": 109.6}, "sites": [["Na", "2i", 0.1476, 0.268, 0.4813], ["Li", "2i", 0.4907, 0.061, 0.8697], ["B", "2i", -0.0366, 0.8717, 0.2478], ["B", "2i", 0.3551, 0.6894, 0.6967], ["N", "2i", 0.1078, 0.7573, 0.1429], ["N", "2i", 0.4883, 0.2214, 0.1163], ["H", "2i", 0.0452, 0.9756, 0.7941], ["H", "2i", -0.0232, 0.6825, 0.0262], ["H", "2i", 0.0974, 0.5725, 0.6704], ["H", "2i", 0.1159, 0.9365, 0.3904], ["H", "2i", 0.1325, 0.6419, 0.1868], ["H", "2i", 0.2677, 0.1704, 0.0979], ["H", "2i", 0.2911, 0.2366, 0.7577], ["H", "2i", 0.3625, 0.8316, 0.6373], ["H", "2i", 0.4738, 0.5898, 0.6231], ["H", "2i", 0.5394, 0.341, 0.0678]], "relaxed_in": "r²SCAN", "starting_structure": "a calculated one from the Open Quantum Materials Database"}, "ground_state": {"method": "r²SCAN", "program": "dft", "energy_above_hull_meV_per_atom": 34, "magnetic_order": "none"}, "notes_on_the_results": {"notes": ["By Löwdin's projections, B1's p orbital along the axis of Vzz holds 0.72 electrons, and the two across it 0.93 each on average; B2's p orbital along the axis of Vzz holds 0.71 electrons, and the two across it 0.93 each on average. These counts move charge from anions to cations, so they compare only between sites with like neighbours, and to about 0.03 electron. In our tests such counts followed large changes of a gradient, but not always those of about 10%.", "Where the asymmetry is near 1, Vzz's sign and axis say little.", "The remaining notes are on the crystal's structure and ground state.", "Learned potentials relaxed some other structures of this formula and put them higher, and DFT didn't calculate them, so one may still be lower."]}, "run_times": {"this_property": ["r²SCAN single point with electric field gradients (32 atoms, 140 k-points): 6 s on 16 vCPUs (AMD EPYC).", "r²SCAN single point (32 atoms, 140 k-points): 10 s on 16 vCPUs (AMD EPYC).", "Together these used 4.3 vCPU-minutes."]}}